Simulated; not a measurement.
{"formula": "Bi2CuScS5", "space_group": "Cmc2_1", "property": "band gap", "method": {"name": "HSE06, without phonons or spin–orbit coupling, but for the values that name the coupling", "program": "dft", "known_error": "In our tests on 56 compounds of Tl, Pb or Bi, HSE06 without spin–orbit coupling missed the measured gap by 0.5 eV on average, and was usually too wide."}, "notes": ["The change that spin–orbit coupling makes to the gap is from HSE06 made self-consistent with it.", "In our tests on 16 gaps under 4 eV, HSE06 with the coupling was 0.2 eV narrower than measured on average, and it can be 1 eV narrower in an ionic crystal."], "structure": {"cell": {"a": 3.858, "b": 18.015, "c": 11.898}, "sites": [["Bi", "4a", 0, 0.092, 0], ["Bi", "4a", 0, 0.1474, 0.4049], ["Cu", "4a", 0, 0.4264, 0.1854], ["Sc", "4a", 0, 0.1989, 0.7363], ["S", "4a", 0, 0.0593, 0.7858], ["S", "4a", 0, 0.2911, 0.389], ["S", "4a", 0, 0.3099, 0.0961], ["S", "4a", 0, 0.3462, 0.7497], ["S", "4a", 0, 0.4934, 0.0234]], "relaxed_in": "r²SCAN", "starting_structure": "a calculated one from the Alexandria database"}, "values": {"band_gap_eV": 1.68, "gap_type": "direct", "valence_top_at": "Γ", "conduction_bottom_at": "Γ", "least_direct_gap_eV": 1.68, "band_gap_with_spin_orbit_eV": 1.32, "least_direct_gap_with_spin_orbit_eV": 1.32}, "ground_state": {"method": "r²SCAN", "program": "dft", "energy_above_hull_meV_per_atom": 21, "band_gap_eV": 1.07, "band_gap_with_spin_orbit_eV": 0.75, "magnetic_order": "none"}, "run_times": {"this_property": ["HSE06 single point with band energies (18 atoms, 60 k-points, bands at 4 k-points): 63 s on 32 vCPUs (AMD EPYC).", "HSE06 single point with band energies (18 atoms, 10 k-points, bands at 1 k-point): 29 s on 16 vCPUs (AMD EPYC).", "HSE06+SOC single point with band energies (18 atoms, 10 k-points, bands at 1 k-point): 2.2 min on 32 vCPUs (AMD EPYC).", "Together these used 1.9 vCPU-hours."]}}